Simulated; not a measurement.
{"formula": "In2(CN2)3", "space_group": "R-3c", "property": "orbital make-up of the electronic states", "method": {"name": "r²SCAN, with Löwdin's projections of the states", "program": "our DFT code", "known_error": "In our tests on 61 crystals, our DFT code and VASP agreed within 0.05 eV on a centre and 1 point on a share nine times in ten, but another choice of orbitals often changes a share by 10 to 60% of itself, and typically moves a centre by 0.1 eV, or by 0.3 for an early metal's d and 0.7 for a metal's p."}, "notes": ["Our DFT code projects the states on free atoms' orbitals, made orthogonal by Löwdin's method, and our own script averages over energy, so counts and shares are approximate.", "A shell's centre is the mean energy of the middle 80% of its filled states, over all its element's atoms, and its marks are the means around their 10% and 90% points. Its count includes its share of the bonds, so a formally empty shell has one too.", "What a shell has below the lowest energy that is counted, as in the 2s bands of N, O and F, is left out, so its count can be short.", "Energies are from the valence-band top, and states are counted down to −12 eV, or −17 for In 5s. A shell may have gaps between its marks, so its centre is a mean and needn't be a level. Weight in a distant band can pull a mark far out, and the centre too.", "The shares of the highest filled and the lowest empty state are means over any states that are degenerate with them. Those within 0.3 eV can differ, since a flatter band nearby can outweigh that state.", "The rest of the states lies in shells that aren't named, such as most elements' outer s, or in no orbital, as between the atoms.", "These states are calculated without spin–orbit coupling, which would split In 5p.", "The remaining notes are on the crystal's structure and ground state.", "The gap in r²SCAN is typically 20 to 30% too narrow, by our tests."], "values": {"filled_shells": {"In 5s": {"electrons_per_atom": 0.6, "centre_eV": -6.48, "lower_mark_eV": -8.6, "upper_mark_eV": -1.9}, "In 5p": {"electrons_per_atom": 0.9, "centre_eV": -5.18, "lower_mark_eV": -7.7, "upper_mark_eV": -1.3}, "C 2p": {"electrons_per_atom": 1.9, "centre_eV": -4.71, "lower_mark_eV": -6.1, "upper_mark_eV": -3.4}, "N 2p": {"electrons_per_atom": 3.9, "centre_eV": -3.38, "lower_mark_eV": -7.0, "upper_mark_eV": -0.4}}, "shares_within_0.3_eV_of_the_valence_band_top_percent": {"N 2p": 96, "In 5p": 1, "the rest": 3}, "shares_within_0.3_eV_of_the_conduction_band_bottom_percent": {"In 5s": 35, "C 2p": 31, "N 2p": 26, "In 5p": 5, "the rest": 3}, "shares_of_the_highest_filled_state_percent": {"N 2p": 97, "the rest": 3}, "shares_of_the_lowest_empty_state_percent": {"In 5s": 35, "C 2p": 30, "N 2p": 26, "In 5p": 7, "the rest": 3}}, "structure": {"cell": {"a": 6.094, "c": 28.914}, "sites": [["In", "12c", 0, 0, 0.1638], ["C", "18e", 0.303, 0, 0.25], ["N", "36f", 0.0047, 0.3987, 0.9574]], "relaxed_in": "r²SCAN", "starting_structure": "a calculated one from the Alexandria database"}, "ground_state": {"method": "r²SCAN", "program": "our DFT code", "energy_above_hull_meV_per_atom": 0, "magnetic_order": "none"}, "run_times": {"this_property": ["Our DFT code, r²SCAN single point with density of states (22 atoms, 5×5×5 k-mesh, 11×11×11 k-mesh for the density of states): 23 s on 16 vCPUs (AMD EPYC)."]}}